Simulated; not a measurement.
{"formula": "K4NdDy3Te8", "space_group": "R-3m", "property": "band gap", "method": {"name": "HSE06, without phonons or spin–orbit coupling, but for the values that name the coupling", "program": "our DFT code", "known_error": "In our tests on six semiconductors with 4f electrons in the core, HSE06's gap was narrower than the measured one, mostly an edge of absorption, by 0.35 eV on average and by up to 0.6."}, "notes": ["Whether the gap is direct is left open, since the calculated cell is nearly 4 copies of a smaller one, whose bands it folds together.", "Real 4f levels can lie within the gap, and absorb light below it.", "The remaining notes are on the crystal's structure and ground state.", "Nd and Dy are calculated as trivalent, with their 4f electrons held in the core, so those moments and levels are left out. Their PAW files are pslibrary's, regenerated with an added f projector that was set by agreement with VASP.", "The ground state's values with spin–orbit coupling are our DFT code's without it, plus the changes that VASP finds in r²SCAN, since our DFT code can't add it with our PAW files that hold 4f electrons in the core."], "caution": "The crystal's structure or ground state is in some doubt; see the notes after the results.", "values": {"band_gap_eV": 1.88, "gap_type": null, "least_direct_gap_eV": null, "band_gap_with_spin_orbit_eV": 1.58}, "structure": {"cell": {"a": 8.97, "c": 24.311}, "sites": [["K", "3a", 0, 0, 0], ["K", "9e", 0.5, 0, 0], ["Nd", "3b", 0, 0, 0.5], ["Dy", "9d", 0.5, 0, 0.5], ["Te", "6c", 0, 0, 0.2368], ["Te", "18h", 0.1632, 0.8368, 0.0953]], "relaxed_in": "r²SCAN+rVV10", "starting_structure": "a calculated one from the Alexandria database"}, "ground_state": {"method": "r²SCAN+rVV10", "program": "our DFT code", "energy_above_hull_meV_per_atom": 2, "band_gap_eV": 1.52, "band_gap_with_spin_orbit_eV": 1.22, "magnetic_order_without_4f_moments": "none"}, "notes_on_the_results": {"notes": ["The gap with spin–orbit coupling is HSE06's, less the 0.30 eV that the coupling takes from the gap in VASP's r²SCAN on this structure. That is only an estimate, and may be too wide, since VASP's band edges weren't searched for. The coupling can't be added in our DFT code, since our PAW files with 4f electrons in the core are only scalar-relativistic.", "The remaining notes are on the crystal's structure and ground state.", "The ground state's band edges weren't searched for again with spin–orbit coupling, so its gap with that may be too wide."]}, "run_times": {"this_property": ["Our DFT code, HSE06 single point with band energies (16 atoms, 16 k-points, bands at 1 k-point): 2.1 min on 16 vCPUs (Intel Xeon)."]}}